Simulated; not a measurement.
{"series": "Core levels after a step on α-cristobalite SiO₂(101) with 4.9 single silanols per nm²: first GeL₄ binds at O–H and loses L as HL; and in this step Sb(SiMe₃)₃ binds to the grafted group, whose L leaves with one SiMe₃", "what_changes": "the ligand L", "about": "These values are gathered from the members' own records, and the series may have further members that aren't given here. A pair of members is compared in the methods that have both. The methods disagree on it if two put it in opposite orders, each by more than any stated margin, and it's otherwise too close to tell if one is within that margin. Signs are counted likewise. A percentage is null where the mean size is within the margin. Agreement between methods doesn't show that they're right.", "quantities": [{"quantity": "Ge 3d5/2 binding energy from the clean face's vacuum level, in eV", "methods_and_checks": ["Plane-wave PAW DFT in VASP 6.6.1, as the difference of total energies with and without a core hole, corrected on a surface for the hole's periodic images. Each functional takes the same structure, which r²SCAN+rVV10 in our DFT code relaxed, mostly from a learned potential's proposal. Each element's binding energies are tied to one measured line, so the functionals' agreement on their size shows little, and it's their changes between members that test them. The runs have a frozen core, and on our test molecules r²SCAN's 2p shifts of Al, Si, P and S were on average 6 to 7% larger than all-electron PySCF's, by up to 0.6 eV, and some metals' were off by as large a share or more. A small shift whose initial- and final-state parts nearly cancel can be off by a larger one. A member with unlike atoms of an element gives the sort that its note names. Unless the quantity names an element, that atom can be of another element from one member to the next, as the one that binds comes first. Outside metals each face has its own zero, its vacuum level, so a change of binding energy between faces includes that of their potentials, and spectra wouldn't show it as it stands. Members can differ in their site and coverage, and their own records have the known errors."], "members": [{"member": "Cl", "note": "3d5/2 of Ge in C6H18Cl2GeSbSi2, bonded to 2 Cl and Sb, and to O of the surface; its own record has a doubt; its sort is unchecked against measurements. Its energy was slow to settle, probably as electrons drifted into a level that the hole pulls down, so every functional's value may include some or all of that transfer.", "r²SCAN": 37.37, "HSE06": 37.49, "PBEsol": 37.3}, {"member": "OEt", "note": "3d5/2 of Ge in C10H28GeO2SbSi2, bonded to 2 O and Sb, and to O of the surface; its own record has a doubt; its sort is unchecked against measurements. Its energy was slow to settle, probably as electrons drifted into a level that the hole pulls down, so every functional's value may include some or all of that transfer.", "HSE06": 37.06, "PBEsol": 36.89}, {"member": "OMe", "note": "3d5/2 of Ge in C8H24GeO2SbSi2, bonded to 2 O and Sb, and to O of the surface; its own record has a doubt; its sort is unchecked against measurements. Its energy was slow to settle, probably as electrons drifted into a level that the hole pulls down, so every functional's value may include some or all of that transfer.", "HSE06": 37.1, "PBEsol": 36.88}]}, {"quantity": "Sb 3d5/2 binding energy from the clean face's vacuum level, in eV", "methods_and_checks": ["Plane-wave PAW DFT in VASP 6.6.1, as the difference of total energies with and without a core hole, corrected on a surface for the hole's periodic images. Each functional takes the same structure, which r²SCAN+rVV10 in our DFT code relaxed, mostly from a learned potential's proposal. Each element's binding energies are tied to one measured line, so the functionals' agreement on their size shows little, and it's their changes between members that test them. The runs have a frozen core, and on our test molecules r²SCAN's 2p shifts of Al, Si, P and S were on average 6 to 7% larger than all-electron PySCF's, by up to 0.6 eV, and some metals' were off by as large a share or more. A small shift whose initial- and final-state parts nearly cancel can be off by a larger one. A member with unlike atoms of an element gives the sort that its note names. Unless the quantity names an element, that atom can be of another element from one member to the next, as the one that binds comes first. Outside metals each face has its own zero, its vacuum level, so a change of binding energy between faces includes that of their potentials, and spectra wouldn't show it as it stands. Members can differ in their site and coverage, and their own records have the known errors."], "members": [{"member": "Cl", "note": "3d5/2 of Sb in C6H18Cl2GeSbSi2, bonded to Ge and 2 Si; its own record has a doubt; its sort is unchecked against measurements. Its energy was slow to settle, probably as electrons drifted into a level that the hole pulls down, so every functional's value may include some or all of that transfer.", "HSE06": 533.94, "PBEsol": 533.95}, {"member": "OEt", "note": "3d5/2 of Sb in C10H28GeO2SbSi2, bonded to 2 Si and Ge; its own record has a doubt; its sort is unchecked against measurements. Its energy was slow to settle, probably as electrons drifted into a level that the hole pulls down, so every functional's value may include some or all of that transfer.", "HSE06": 534.07, "PBEsol": 534.05}, {"member": "OMe", "note": "3d5/2 of Sb in C8H24GeO2SbSi2, bonded to Ge and 2 Si; its own record has a doubt; its sort is unchecked against measurements. Its energy was slow to settle, probably as electrons drifted into a level that the hole pulls down, so every functional's value may include some or all of that transfer.", "HSE06": 534.08, "PBEsol": 534.07}]}, {"quantity": "Si 2p3/2 binding energy from the clean face's vacuum level, in eV", "methods_and_checks": ["Plane-wave PAW DFT in VASP 6.6.1, as the difference of total energies with and without a core hole, corrected on a surface for the hole's periodic images. Each functional takes the same structure, which r²SCAN+rVV10 in our DFT code relaxed, mostly from a learned potential's proposal. Each element's binding energies are tied to one measured line, so the functionals' agreement on their size shows little, and it's their changes between members that test them. The runs have a frozen core, and on our test molecules r²SCAN's 2p shifts of Al, Si, P and S were on average 6 to 7% larger than all-electron PySCF's, by up to 0.6 eV, and some metals' were off by as large a share or more. A small shift whose initial- and final-state parts nearly cancel can be off by a larger one. A member with unlike atoms of an element gives the sort that its note names. Unless the quantity names an element, that atom can be of another element from one member to the next, as the one that binds comes first. Outside metals each face has its own zero, its vacuum level, so a change of binding energy between faces includes that of their potentials, and spectra wouldn't show it as it stands. Members can differ in their site and coverage, and their own records have the known errors."], "members": [{"member": "Cl", "note": "2p3/2 of Si in C6H18Cl2GeSbSi2, bonded to 3 C and Sb; its own record has a doubt; its sort is unchecked against measurements. Its energy was slow to settle, probably as electrons drifted into a level that the hole pulls down, so every functional's value may include some or all of that transfer.", "HSE06": 105.7, "PBEsol": 105.72}, {"member": "OEt", "note": "2p3/2 of Si in C10H28GeO2SbSi2, bonded to 3 C and Sb; its own record has a doubt; its sort is unchecked against measurements. Its energy was slow to settle, probably as electrons drifted into a level that the hole pulls down, so every functional's value may include some or all of that transfer.", "HSE06": 105.88, "PBEsol": 105.89}, {"member": "OMe", "note": "2p3/2 of Si in C8H24GeO2SbSi2, bonded to 3 C and Sb; its own record has a doubt; its sort is unchecked against measurements. Its energy was slow to settle, probably as electrons drifted into a level that the hole pulls down, so every functional's value may include some or all of that transfer.", "HSE06": 105.9, "PBEsol": 105.91}]}, {"quantity": "C 1s binding energy from the clean face's vacuum level, in eV", "methods_and_checks": ["Plane-wave PAW DFT in VASP 6.6.1, as the difference of total energies with and without a core hole, corrected on a surface for the hole's periodic images. Each functional takes the same structure, which r²SCAN+rVV10 in our DFT code relaxed, mostly from a learned potential's proposal. Each element's binding energies are tied to one measured line, so the functionals' agreement on their size shows little, and it's their changes between members that test them. The runs have a frozen core, and on our test molecules r²SCAN's 2p shifts of Al, Si, P and S were on average 6 to 7% larger than all-electron PySCF's, by up to 0.6 eV, and some metals' were off by as large a share or more. A small shift whose initial- and final-state parts nearly cancel can be off by a larger one. A member with unlike atoms of an element gives the sort that its note names. Unless the quantity names an element, that atom can be of another element from one member to the next, as the one that binds comes first. Outside metals each face has its own zero, its vacuum level, so a change of binding energy between faces includes that of their potentials, and spectra wouldn't show it as it stands. Members can differ in their site and coverage, and their own records have the known errors."], "members": [{"member": "Cl", "note": "1s of C in C6H18Cl2GeSbSi2, bonded to 3 H and Si; its own record has a doubt; its sort is unchecked against measurements. Its energy was slow to settle, probably as electrons drifted into a level that the hole pulls down, so every functional's value may include some or all of that transfer.", "HSE06": 289.69, "PBEsol": 289.74}, {"member": "OEt", "note": "1s of C in C10H28GeO2SbSi2, bonded to 3 H and Si; its own record has a doubt; its sort is unchecked against measurements. Its energy was slow to settle, probably as electrons drifted into a level that the hole pulls down, so every functional's value may include some or all of that transfer.", "HSE06": 289.69, "PBEsol": 289.7}, {"member": "OMe", "note": "1s of C in C8H24GeO2SbSi2, bonded to 3 H and Si; its own record has a doubt; its sort is unchecked against measurements. Its energy was slow to settle, probably as electrons drifted into a level that the hole pulls down, so every functional's value may include some or all of that transfer.", "HSE06": 289.7, "PBEsol": 289.72}]}, {"quantity": "shift from the substrate's own line, of a surface atom that the species has changed, in eV", "methods_and_checks": ["Plane-wave PAW DFT in VASP 6.6.1, as the difference of total energies with and without a core hole, corrected on a surface for the hole's periodic images. Each functional takes the same structure, which r²SCAN+rVV10 in our DFT code relaxed, mostly from a learned potential's proposal. Each element's binding energies are tied to one measured line, so the functionals' agreement on their size shows little, and it's their changes between members that test them. The runs have a frozen core, and on our test molecules r²SCAN's 2p shifts of Al, Si, P and S were on average 6 to 7% larger than all-electron PySCF's, by up to 0.6 eV, and some metals' were off by as large a share or more. A small shift whose initial- and final-state parts nearly cancel can be off by a larger one. A member with unlike atoms of an element gives the sort that its note names. Unless the quantity names an element, that atom can be of another element from one member to the next, as the one that binds comes first. Outside metals each face has its own zero, its vacuum level, so a change of binding energy between faces includes that of their potentials, and spectra wouldn't show it as it stands. Members can differ in their site and coverage, and their own records have the known errors."], "members": [{"member": "Cl", "note": "1s of surface O bonded to Si, and to Ge of the species; its own record has a doubt; its sort is unchecked against measurements. Its energy was slow to settle, probably as electrons drifted into a level that the hole pulls down, so every functional's value may include some or all of that transfer.", "PBEsol": -0.61}, {"member": "OEt", "note": "1s of surface O bonded to Si, and to Ge of the species; its own record has a doubt; its sort is unchecked against measurements. Its energy was slow to settle, probably as electrons drifted into a level that the hole pulls down, so every functional's value may include some or all of that transfer.", "HSE06": -0.75, "PBEsol": -0.68}, {"member": "OMe", "note": "1s of surface O bonded to Si, and to Ge of the species; its own record has a doubt; its sort is unchecked against measurements. Its energy was slow to settle, probably as electrons drifted into a level that the hole pulls down, so every functional's value may include some or all of that transfer.", "HSE06": -0.75, "PBEsol": -0.68}]}, {"quantity": "O 1s binding energy from the clean face's vacuum level, in eV", "methods_and_checks": ["Plane-wave PAW DFT in VASP 6.6.1, as the difference of total energies with and without a core hole, corrected on a surface for the hole's periodic images. Each functional takes the same structure, which r²SCAN+rVV10 in our DFT code relaxed, mostly from a learned potential's proposal. Each element's binding energies are tied to one measured line, so the functionals' agreement on their size shows little, and it's their changes between members that test them. The runs have a frozen core, and on our test molecules r²SCAN's 2p shifts of Al, Si, P and S were on average 6 to 7% larger than all-electron PySCF's, by up to 0.6 eV, and some metals' were off by as large a share or more. A small shift whose initial- and final-state parts nearly cancel can be off by a larger one. A member with unlike atoms of an element gives the sort that its note names. Unless the quantity names an element, that atom can be of another element from one member to the next, as the one that binds comes first. Outside metals each face has its own zero, its vacuum level, so a change of binding energy between faces includes that of their potentials, and spectra wouldn't show it as it stands. Members can differ in their site and coverage, and their own records have the known errors."], "members": [{"member": "OEt", "note": "1s of O in C10H28GeO2SbSi2, bonded to C and Ge; its own record has a doubt; its sort is unchecked against measurements. Its energy was slow to settle, probably as electrons drifted into a level that the hole pulls down, so every functional's value may include some or all of that transfer.", "HSE06": 537.46}, {"member": "OMe", "note": "1s of O in C8H24GeO2SbSi2, bonded to C and Ge; its own record has a doubt; its sort is unchecked against measurements. Its energy was slow to settle, probably as electrons drifted into a level that the hole pulls down, so every functional's value may include some or all of that transfer.", "HSE06": 537.58, "PBEsol": 537.71}]}]}